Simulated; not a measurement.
{"formula": "LaRhAsO", "space_group": "P4/nmm", "property": "optical response and colour of a metal", "method": {"name": "r²SCAN", "program": "dft", "known_error": "In our tests on 21 metals, its reflectance near 633 nm missed the measured one by 4 percentage points in the median, but by 19 to 28 in copper, TiN and AuAl₂, and in an earlier test by 38 in VN."}, "notes": ["The spectrum is that of independent particles, without local fields or spin–orbit coupling. The free electrons' damping isn't calculated, but taken as 0.1 eV. The transitions between bands are smeared by 0.1 eV, and their lifetimes, which would smooth peaks and dips, are left out.", "A reflectance is a flat surface's at normal incidence, and the colour is that of its mirror reflection in daylight. They and ε are means over polarisations. The film is free-standing and has that mean ε, and the sunlight is AM1.5G. The sphere is far smaller than the wavelength, and a value for a range is a mean over photon energy. The dip is the lowest clear local minimum from 390 to 750 nm, and its place is only rough.", "These are the figures of the magnetic order that is given, and can change much with that order. The plasma energy and colour can be far off if the moments are false. r²SCAN misplaces the f levels of La, so the transitions from or to them are unreliable.", "The lowest plasmon is taken as the first energy at which ε₁ rises through zero with an ε₂ under 2, or under 5 if that zero is sharp. The strongest peak of energy loss can lie far higher. Over 8 eV ε₁ often grazes zero, so the plasmon can be many eV wide, and another zero could have counted. Its energy hasn't been tested against measurement."], "caution": "The crystal's structure or ground state is in some doubt; see the notes after the results.", "structure": {"origin_choice": 2, "cell": {"a": 4.124, "c": 8.594}, "sites": [["La", "2c", 0.25, 0.25, 0.3604], ["Rh", "2a", 0.75, 0.25, 0], ["As", "2c", 0.25, 0.25, 0.8476], ["O", "2b", 0.75, 0.25, 0.5]], "relaxed_in": "r²SCAN", "starting_structure": "a calculated one from the Alexandria database"}, "values": {"unscreened_plasma_energy_of_free_electrons_eV": 3.23, "least_unscreened_plasma_energy_over_polarisations_eV": 0.28, "polarisation_of_plasmon_and_onset": "across c", "lowest_plasmon_eV": 14.45, "interband_onset_eV": null, "reflectance_percent": {"450 nm": 34, "550 nm": 41, "633 nm": 34, "650 nm": 32}, "permittivity_at_633_nm": {"ε1": 12, "ε2": 5.7}, "dip_in_reflectance": {"wavelength_nm": 460, "reflectance_percent": 34}, "interband_ε2": {"0.5 eV": 7.9, "0.75 eV": 8.0, "1 eV": 7.8, "1.25 eV": 3.2, "1.5 eV": 2.4, "2 eV": 6.7, "3 eV": 11, "5 eV": 6.5}, "colour_CIELAB": {"L*": 69, "a*": -5, "b*": 4, "C*": 6}, "sunlight_absorbed_by_an_opaque_piece_percent": 62, "daylight_through_a_10_nm_film_percent": 37, "width_of_hyperbolic_range_eV": 0.42, "absorption_of_a_small_sphere_in_water_um2_per_um3": {"400 to 700 nm": 12, "700 to 1350 nm": 8.8}, "mean_interband_ε2_from_800_to_2500_nm": 5.9}, "ground_state": {"method": "r²SCAN", "program": "dft", "energy_above_hull_meV_per_atom": 0, "magnetic_order": "ferromagnetic", "kind_of_order_is_decided_in_this_method": false}, "notes_on_the_results": {"notes": ["The free electrons' plasma energy is 3.23 eV (3.9 across c and 0.3 along c). The plasmon is given for light polarised across c, where the crystal conducts best. That polarisation's ε₁ first rises through zero at 1.35 eV, but with an ε₂ of 4.2 that is too damped to count as a plasmon. With such a loss a zero counts only if its width is under a fifth of its energy, and this one's width is 0.36 eV. The lowest zero that is sharp, or has little loss, is the plasmon at 14.45 eV.", "Up to 8 eV, the mean ε₂ of the transitions between bands has local peaks of 9.4 at 0.8 eV, 12 at 2.3 eV, 11 at 3.0 eV and 7.1 at 5.4 eV. For light polarised across c, the ε₂ of the transitions between bands is already over 1 at 0.3 eV, the lowest energy that is looked at, so no onset is given. A clear window, in which it stays under 1 just above the plasmon, is looked for only where the plasmon lies under 5 eV.", "Between 0.5 and 5 eV, a small sphere of it in water absorbs with its most prominent peak at 3.88 eV, where its cross-section for each volume is 47 μm² per μm³ and ε is −0.96 + 5.0i for the polarisation that absorbs most. The sphere's plasmon needs ε₁ near −3.5 and a small ε₂.", "From 0.3 eV, the lowest energy that is looked at, to 0.72 eV the crystal is hyperbolic: ε₁ is negative for one polarisation and positive for another, and in both larger in size than ε₂. The loss matters least at 0.35 eV, where ε is −98 + 45i across c and 9.5 + 0.70i along c. Its upper end is set by the negative ε₁, and just beyond it ε is −15 + 15i across c.", "The remaining notes are on the crystal's structure and ground state.", "The magnetic order is undecided, since the lowest states are too close to rank with confidence. DFT often gives a metal weak moments that the real one lacks, so this one's may not be real."]}, "run_times": {"this_property": ["r²SCAN single point with independent-particle optics (8 atoms, 576 k-points, 78 empty bands, k·p interpolation between the k-points, spin-polarised): 37 min on 4 vCPUs (AMD EPYC)."]}}